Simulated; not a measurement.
{"formula": "La2MgZn4Ga3", "space_group": "P-4m2", "property": "surface energy and work function", "of": {"face": "(0 0 1)", "terminations": ["half a plane of Zn, with La at 1.32 Å beneath it as cut", "half a plane of Zn, with MgGa at 1.52 Å beneath it as cut"]}, "method": {"name": "r²SCAN on a slab", "program": "dft", "known_error": "In our r²SCAN tests, work functions were 0.2 eV too low on average and up to 0.7 (37 faces of 16 crystals), and five elements' mean surface energies within 21% of measurement; compounds' are untested."}, "notes": ["The surface stress is rough: in our test on one face of a metal, it went from 0.8 to 1.9 N/m with the mesh and the thickness.", "The cut leaves half of one plane on each side, and a face that ends in a whole plane can have very different values.", "The cut breaks 10.7 La–Ga (3.57 Å), 10.7 La–Mg (3.57 Å), 10.7 La–Zn (3.33 Å), 8.0 Zn–Ga (2.47 to 2.64 Å) and 5.4 Mg–Zn (2.64 Å) bonds per nm², for the two new faces together.", "The slab's two sides differ, so its energy and stress are their means, and any pair of numbers is in the order of the terminations.", "The slab is bare and stoichiometric. A learned potential (PET-OMat) chose its cut and starting positions, from which r²SCAN relaxed it, with its middle held. A reconstruction may have been missed, and no other thickness was tried."], "values": {"mean_surface_energy_J_per_m2": 1.19, "work_function_eV": [3.69, 3.96], "mean_tensile_surface_stress_averaged_over_directions_N_per_m": 0.3, "outer_atoms_move_out_from_slab_middle_A": [{"Zn": 0.08}, {"Zn": -0.64}]}, "structure": {"cell": {"a": 4.322, "c": 10.789}, "sites": [["La", "2g", 0, 0.5, 0.2637], ["Mg", "1a", 0, 0, 0], ["Zn", "1c", 0.5, 0.5, 0.5], ["Zn", "1d", 0, 0, 0.5], ["Zn", "2g", 0, 0.5, 0.8587], ["Ga", "1b", 0.5, 0.5, 0], ["Ga", "2g", 0, 0.5, 0.6295]], "relaxed_in": "r²SCAN", "starting_structure": "a calculated one from the Alexandria database", "slab": {"atoms": 20, "thickness_A": 10.8, "surface_cell": {"a": 4.32, "b": 8.64, "gamma": 90.0}}}, "ground_state": {"method": "r²SCAN", "program": "dft", "energy_above_hull_meV_per_atom": 8, "magnetic_order": "none"}, "notes_on_the_results": {"notes": ["Another cut of this face gives 1.24 J/m², as the mean of its two sides."]}, "run_times": {"this_property": ["The learned potential PET-OMat, first guess at the structure, which DFT may not use (10 atoms): 8 s on 4 vCPUs (AMD EPYC).", "The learned potential PET-OMat, screening and relaxations of candidate slabs, 3 runs (at most 112 atoms): from 28 s (1 face) to 5.7 min (13 faces) on 16 vCPUs (AMD EPYC), summing to 6.7 min.", "r²SCAN relaxation in a fixed cell, 4 runs (cell with vacuum): from 20 s (10 atoms, 81 k-points, 5 steps) to 69 s (40 atoms, 18 k-points, 6 steps) on 16 vCPUs, summing to 2.9 min.", "r²SCAN single point, 7 runs: from 18 s (10 atoms, 1,170 k-points) to 76 s (40 atoms, 45 k-points, cell with vacuum) on 16 vCPUs, summing to 4.9 min.", "r²SCAN single point (10 atoms, 169 k-points, cell with vacuum): 41 s on 4 vCPUs (AMD EPYC).", "Together these used 3.9 vCPU-hours.", "These runs were for 4 cuts of its faces together."]}}